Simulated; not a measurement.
{"formula": "Ba2V2F11", "space_group": "P3_2", "property": "effective masses", "method": {"name": "r²SCAN+U without spin–orbit coupling or phonons, as the bare bands' conductivity masses, averaged over each edge's carriers at 300 K", "program": "The DFT code and BoltzTraP2 26.3.1"}, "notes": ["A carrier's mass is the harmonic mean over directions.", "The distance to the next band is the least at one k-point, among the states within 0.1 eV of the edge.", "A density-of-states mass is that of one band with both spins which would hold as many carriers.", "The moments are held in their order, which a real crystal may have lost at 300 K. Another order, even of nearly the same energy, can halve or double a heavy mass.", "Values are capped at 50 mₑ. A heavier mass is only rough, and the interpolation's noise can make it far too light.", "These masses can depend strongly on the U, and with the same U two codes differed by a quarter in one of our tests. Real carriers in such a crystal may hop as small polarons, which are left out.", "The remaining notes are on the crystal's structure and ground state.", "In our tests on five chlorides and bromides, the gap in r²SCAN with a U was up to 1.5 eV too narrow. We have tested no fluoride, whose gap may be several eV too narrow.", "r²SCAN+U can choose the wrong magnetic order, or give one to a crystal that really has none."], "caution": "Some of these results are doubtful; see the notes after them.", "structure": {"cell": {"a": 9.236, "c": 10.83}, "sites": [["Ba", "3a", 0.1128, -0.0121, 0], ["Ba", "3a", 0.5147, 0.1721, 0.7573], ["V", "3a", 0.0476, 0.5574, 0.8618], ["V", "3a", 0.3425, 0.0932, 0.3734], ["F", "3a", -0.1461, 0.3625, 0.1603], ["F", "3a", 0.0853, 0.438, 0.7539], ["F", "3a", -0.0339, 0.1671, 0.4428], ["F", "3a", -0.0326, 0.646, -0.0241], ["F", "3a", 0.1177, 0.4661, 0.9909], ["F", "3a", 0.1658, 0.0003, 0.4822], ["F", "3a", 0.2495, 0.4864, 0.5224], ["F", "3a", 0.1896, 0.0424, 0.2418], ["F", "3a", 0.4333, 0.2215, 0.9782], ["F", "3a", 0.3782, 0.3268, 0.4], ["F", "3a", 0.653, 0.48, 0.5746]], "relaxed_in": "r²SCAN+U (U = 1 eV on V)", "starting_structure": "a calculated one from the Materials Project"}, "values": {"electron_mass_mₑ": "over 50", "electron_masses_by_direction_mₑ": {"in the ab plane": "over 50", "along c": "over 50"}, "electron_density_of_states_mass_mₑ": 22, "effective_density_of_conduction_states_at_300_K_per_cm3": 2.5e+21, "conduction_bottom_at": "Γ", "distance_to_the_next_conduction_band_of_its_spin_eV": 0.0, "distance_to_the_conduction_bottom_of_the_other_spin_eV": 0.9, "hole_mass_mₑ": "over 50", "hole_masses_by_direction_mₑ": {"in the ab plane": "over 50", "along c": "over 50"}, "hole_density_of_states_mass_mₑ": 15, "effective_density_of_valence_states_at_300_K_per_cm3": 1.5e+21, "valence_top_at": "Γ", "distance_to_the_next_valence_band_of_its_spin_eV": 0.0, "distance_to_the_valence_top_of_the_other_spin_eV": 2.21}, "ground_state": {"method": "r²SCAN+U", "program": "dft", "energy_above_hull_meV_per_atom": 105, "magnetic_order": "ferromagnetic", "kind_of_order_is_decided_in_this_method": false}, "notes_on_the_results": {"notes": ["Electrons, whose edge lies at Γ: 29000 mₑ in the ab plane and 370 along c, with a harmonic mean of 1100. Their density-of-states mass, that of one band with both spins which would hold as many carriers as all their valleys do, is 21.6 mₑ. At the edge's own wavevector, the next band of its spin lies 0.02 eV higher. Among the states within 0.1 eV of the edge, that vertical distance falls to zero. The other spin's edge lies about 0.90 eV higher.", "Holes, whose edge lies at Γ: 2000 mₑ in the ab plane and 71 along c, with a harmonic mean of 200. Their density-of-states mass, that of one band with both spins which would hold as many carriers as all their valleys do, is 15.3 mₑ. At the edge's own wavevector, the next band of its spin lies 0.04 eV lower. Among the states within 0.1 eV of the edge, that vertical distance falls to zero. The other spin's edge lies about 2.21 eV lower.", "The gap of these bands, 0.48 eV, is well under HSE06's, 1.91, but HSE06 can overstate the gaps of such compounds, so either may be the nearer.", "The real crystal may be a metal, without these band edges.", "The interpolation failed our checks on a uniform k-mesh of 81 points, so these masses are from one of 192, with any finer points near the band edges.", "The remaining notes are on the crystal's structure and ground state.", "The crystal's relaxation moved far from the starting structure.", "The magnetic order is undecided, since the lowest states are too close to rank with confidence."], "on_the_method": {"known_error": "We have no test on magnets or on bands as narrow as its electrons' and holes', whose masses depend strongly on the functional and the U, and whose real carriers often hop as small polarons."}}, "run_times": {"this_property": ["r²SCAN+U single point with band energies, 8 runs (45 atoms, 4×4×4 k-mesh, spin-polarised): from 2.1 min (bands at 17 k-points) to 19 min (bands at 320 k-points) on 16 vCPUs (Intel Xeon), summing to 69 min.", "BoltzTraP2, band interpolation and Boltzmann transport, 2 runs (45 atoms, 12 bands): 4 s (17 irreducible k-points) and 5 s (41 irreducible k-points) on 4 vCPUs (AMD EPYC).", "Together these used 18 vCPU-hours."]}}